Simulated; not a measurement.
{"formula": "LuNiSi3", "space_group": "Cmmm", "property": "relaxed structure and ground state", "method": {"name": "revPBE", "program": "dft", "in_general": "The crystal is relaxed with density functional theory in a plane-wave PAW code, using revPBE, a GGA functional, with spin. DFT starts from a learned potential's guess (PET-MAD or PET-OMat) where that lies near the starting structure, and from the starting structure too where the guess goes far. A few collinear magnetic orders are tried wherever a moment survives, and the relaxation keeps the starting symmetry unless such an order lowers it. All this is at 0 K, for perfectly ordered crystals, without zero-point energy, spin–orbit coupling, a Hubbard U or long-range dispersion forces."}, "structure": {"cell": {"a": 3.919, "b": 20.994, "c": 3.923}, "sites": [["Lu", "4i", 0, 0.1694, 0], ["Ni", "4j", 0, 0.3888, 0.5], ["Si", "4i", 0, 0.4437, 0], ["Si", "4j", 0, 0.0564, 0.5], ["Si", "4j", 0, 0.2819, 0.5]], "relaxed_in": "revPBE", "starting_structure": "a calculated one, made by putting other elements into a structure from the Materials Project or the Crystallography Open Database and relaxing it with the learned potential PET-OMat", "before_relaxation": {"space_group": "Cmmm", "cell": {"a": 3.9, "b": 20.85, "c": 3.896}, "sites": [["Lu", "4i", 0, 0.1686, 0], ["Ni", "4j", 0, 0.3879, 0.5], ["Si", "4i", 0, 0.4437, 0], ["Si", "4j", 0, 0.0565, 0.5], ["Si", "4j", 0, 0.2814, 0.5]]}}, "values": {"volume_Å3_per_atom": 16.14, "density_g_per_cm3": 6.54, "formation_energy_eV_per_atom": -0.619, "band_gap_eV": 0.0, "magnetic_order": "none"}, "notes_on_the_results": {"notes": ["Relaxed LuNiSi₃: space group Cmmm, 10 atoms in the primitive cell, 16.14 Å³ per atom, 6.54 g/cm³", "Neighbours: Lu has 10 Si (4 at 2.96, 2 at 3.07 and 4 at 3.08 Å) and 4 Ni at 3.03 Å. Ni has 5 Si (1 at 2.24, 2 at 2.27 and 2 at 2.28 Å) and 4 Lu at 3.03 Å. Si1 has 2 Ni at 2.28 Å, 1 Si at 2.36 Å and 2 Lu at 3.08 Å [4 more Si at 2.77 Å]. Si2 has 2 Ni at 2.27 Å, 1 Si at 2.37 Å and 2 Lu at 3.08 Å [4 more Si at 2.77 Å]. Si3 has 1 Ni at 2.24 Å, 2 Si at 2.37 Å and 6 Lu (4 at 2.96 and 2 at 3.07 Å). The shortest Lu–Lu distance is 3.91 Å and Ni–Ni 3.92 Å.", "Formation energy: −0.619 eV per atom, from hcp Lu (space group P6_3/mmc), ferromagnetic fcc Ni (space group Fm-3m) and Si (space group Fd-3m).", "Magnetism: no moments. No lower state came from starting with parallel spins.", "Band gap (revPBE): none, so it is a metal. The density of states at the Fermi level, averaged over about 0.1 eV, is 0.24 per eV per atom."]}, "run_times": {"this_calculation": ["The learned potential PET-OMat, first guess at the structure, which DFT may not use (10 atoms): 8 s on 4 vCPUs (AMD EPYC).", "revPBE single point, 5 runs (10 atoms): from 12 s (243 k-points, light settings) to 28 s (640 k-points) on 4 vCPUs (Intel Xeon), summing to 88 s.", "revPBE relaxation (10 atoms, 240 k-points, 6 steps): 29 s on 4 vCPUs (Intel Xeon).", "revPBE relaxation (10 atoms, 640 k-points, 4 steps): 8 s on 16 vCPUs (AMD EPYC).", "revPBE single point with band energies (10 atoms, 280 k-points, bands at 270 k-points): 11 s on 16 vCPUs (Intel Xeon).", "Together these used 13 vCPU-minutes."]}}